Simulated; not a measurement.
{"formula": "Bi2InCrO6", "space_group": "P2_1/c", "property": "electric field gradients and quadrupole couplings", "method": {"name": "r²SCAN+U (U = 1 eV on Cr)", "program": "dft", "known_error": "In our tests on 74 crystals, none a known magnet or with a U, 83 quadrupole couplings lay typically 10% from the measured ones, but small ones can be far off, and in four salts with nearly degenerate d orbitals Fe's Mössbauer splittings were mostly 1.6 to 3 times too large."}, "notes": ["The gradients are for atoms at rest. Vzz is the tensor's principal value of largest size. A coupling is the size of eQVzz/h, for the isotope's tabulated quadrupole moment Q (Stone, IAEA, INDC(NDS)-0833, 2021, and for Bi arXiv:2503.19488). A site's number counts its element's sites in the structure's order. The gradients are calculated with harder PAW data than usual, which can change the gradients at elements other than Bi by about a tenth.", "Spin–orbit coupling is left out, which can move the gradients at and beside Bi and In. In our tests it moved some heavy elements' by next to nothing, and Bi's in Bi₂Se₃ by over half.", "The gradients are those of the magnetic state, whose order, uneven filling of the orbitals or slight distortion can give a site a gradient or an asymmetry that the structure's symmetry forbids. Where it makes a site's atoms differ, the largest is given. An NQR line leaves out the hyperfine field of that order, which would split it.", "The remaining notes are on the crystal's structure and ground state.", "In our tests on oxides, the gap in r²SCAN with a U missed measured ones by 0.5 eV on average, and was about as often too wide as too narrow.", "With spin–orbit coupling a gap in r²SCAN+U is usually too narrow, so it needn't be nearer the real one than the gap without.", "r²SCAN+U can choose the wrong magnetic order, or give one to a crystal that really has none."], "caution": "Some of these results are doubtful; see the notes after them.", "values": {"sites": {"Bi": {"Vzz_1e21_V_per_m2": -12.0, "asymmetry": 0.7, "Vzz_axis": "at 35° to its shortest bond (to O)", "isotope": "209Bi", "quadrupole_coupling_size_MHz": 122, "highest_NQR_line_MHz": 19.6}, "In": {"Vzz_1e21_V_per_m2": -2.63, "asymmetry": 0.88, "isotope": "115In", "quadrupole_coupling_size_MHz": 49.2, "highest_NQR_line_MHz": 7.66}, "Cr": {"Vzz_1e21_V_per_m2": 0.64, "asymmetry": 0.59, "isotope": "53Cr", "quadrupole_coupling_size_MHz": 2.34, "highest_NQR_line_MHz": 1.23}, "O1": {"Vzz_1e21_V_per_m2": -3.21, "asymmetry": 0.96, "isotope": "17O", "quadrupole_coupling_size_MHz": 1.99, "highest_NQR_line_MHz": 0.529}, "O2": {"Vzz_1e21_V_per_m2": 3.73, "asymmetry": 0.73, "isotope": "17O", "quadrupole_coupling_size_MHz": 2.31, "highest_NQR_line_MHz": 0.639}, "O3": {"Vzz_1e21_V_per_m2": -4.65, "asymmetry": 0.02, "isotope": "17O", "quadrupole_coupling_size_MHz": 2.88, "highest_NQR_line_MHz": 0.863}}}, "structure": {"cell": {"a": 5.473, "b": 5.841, "c": 9.632, "beta": 124.46}, "sites": [["Bi", "4e", 0.2348, 0.0469, 0.7448], ["In", "2a", 0, 0, 0], ["Cr", "2d", 0.5, 0, 0.5], ["O", "4e", 0.1452, 0.1785, 0.4554], ["O", "4e", 0.2692, 0.7047, 0.4443], ["O", "4e", 0.3722, 0.0371, 0.2605]], "relaxed_in": "r²SCAN+U (U = 1 eV on Cr)", "starting_structure": "a calculated one from the Alexandria database"}, "ground_state": {"method": "r²SCAN+U", "program": "dft", "energy_above_hull_meV_per_atom": 45, "magnetic_order": "ferromagnetic", "kind_of_order_is_decided_in_this_method": false}, "notes_on_the_results": {"notes": ["By Löwdin's projections, Bi's p orbital along the axis of Vzz holds 0.54 electrons, and the two across it 0.53 each on average. These counts move charge from anions to cations, so they compare only between sites with like neighbours, and to about 0.03 electron. In our tests an imbalance of under 0.2 electron followed the gradient poorly.", "Where the asymmetry is near 1, Vzz's sign and axis say little.", "The remaining notes are on the crystal's structure and ground state.", "The magnetic order is undecided, since the lowest states are too close to rank with confidence.", "The gap depends on the order: in r²SCAN+U and on the same k-points, another state, with opposed spins and no net moment, has a gap that is 0.30 eV wider."]}, "run_times": {"this_property": ["r²SCAN+U single point with electric field gradients (20 atoms, 160 k-points, spin-polarised, 800 eV cutoff): 79 s on 16 vCPUs (AMD EPYC).", "r²SCAN+U single point (20 atoms, 160 k-points, spin-polarised): 36 s on 16 vCPUs (AMD EPYC).", "Together these used 31 vCPU-minutes."]}}